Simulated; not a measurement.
{"formula": "AgNi2AsO6", "space_group": "R3", "property": "band gap and magnetic moments under pressure", "method": {"name": "r²SCAN+U (U = 2.4 eV on Ni), from cells of slightly less and more volume with the shape and atoms relaxed, at 0 K", "program": "dft", "known_error": "In our tests of r²SCAN on nine mostly stiff crystals without moments, the gap's dE/d ln V was on average 1.0 eV from the measured one and its dE/dP 7 meV per GPa, though a soft crystal's error per GPa can be many times that, and those tests say nothing of a magnet's slopes."}, "notes": ["The remaining notes are on the crystal's structure and ground state.", "r²SCAN+U can choose the wrong magnetic order, or give one to a crystal that really has none."], "caution": "Some of these results are doubtful; see the notes after them.", "values": {"gap_slope_with_pressure_meV_per_GPa": 2.4, "gap_slope_with_log_volume_eV": -0.43, "least_direct_gap_slope_with_log_volume_eV": -0.48, "log_moment_slope_with_log_volume": 0.17, "hydrostatic_bulk_modulus_GPa": 179}, "structure": {"cell": {"a": 5.074, "c": 13.908}, "sites": [["Ag", "3a", 0, 0, 0], ["Ni", "3a", 0, 0, 0.2007], ["Ni", "3a", 0, 0, 0.7111], ["As", "3a", 0, 0, 0.5095], ["O", "9b", 0.0278, 0.346, 0.1141], ["O", "9b", 0.0615, 0.687, 0.2658]], "relaxed_in": "r²SCAN+U (U = 2.4 eV on Ni)", "starting_structure": "a calculated one from the Alexandria database"}, "ground_state": {"method": "r²SCAN+U", "program": "dft", "energy_above_hull_meV_per_atom": 107, "band_gap_eV": 0.46, "magnetic_order": "antiferromagnetic"}, "notes_on_the_results": {"notes": ["With 2% less and more volume (steps of 0.02 in ln V), and the shape and atoms relaxed, in the same magnetic order, the pressure changes by +3.77 and −3.40 GPa, which is a bulk modulus of 179 GPa. Each 1% of volume changes a by 0.29% and c by 0.41%.", "The r²SCAN+U gap changes by +8 meV when squeezed and by −9 meV when stretched, so dE/d ln V is −0.43 eV and dE/dP is 2.4 meV per GPa.", "The least direct gap changes by +9 meV when squeezed and by −10 meV when stretched, so its dE/d ln V is −0.48 eV and its dE/dP is 2.7 meV per GPa.", "The integral of the spin density's size, which is 0.54 μB per atom, changes by −0.34% when squeezed and by +0.36% when stretched, so d ln m/d ln V is 0.17.", "A slope of under 1 eV in the volume is within the method's error, so even its sign is unsure.", "The remaining notes are on the crystal's structure and ground state.", "The crystal has moments on Ag, which has no U, and in our tests on such compounds the gap in r²SCAN+U was typically a third of HSE06's."]}, "run_times": {"this_property": ["r²SCAN+U relaxation in a fixed cell, 5 runs (20 atoms, 242 k-points, spin-polarised): from 36 s (3 steps) to 71 s (5 steps) on 16 vCPUs (Intel Xeon), summing to 4.3 min.", "r²SCAN+U single point with band energies, 3 runs (20 atoms, 242 k-points, bands at 37 k-points, spin-polarised): 21 to 41 s each on 16 vCPUs, summing to 87 s.", "Together these used 93 vCPU-minutes."]}}